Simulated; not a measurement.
{"formula": "SrRuIrP2", "space_group": "I-4m2", "property": "plasma frequency and Fermi velocity", "method": {"name": "r²SCAN", "program": "The DFT code and BoltzTraP2 26.3.1", "known_error": "In our tests on 28 metals, its plasma frequencies missed the measured ones by 13% in the median and were mostly too high, most of all in the magnets Fe and FeSn, at 1.7 and 2.6 times the measured."}, "notes": ["BoltzTraP2 interpolated the bands from 210 irreducible k-points. The sums over the Fermi surface are at 300 K, without spin–orbit coupling. The plasma frequency is Drude's, unscreened. All electrons are taken to have one mean free path λ, which isn't calculated. Correlations that make electrons heavier are left out."], "structure": {"cell": {"a": 3.987, "c": 11.756}, "sites": [["Sr", "2a", 0, 0, 0], ["Ru", "2c", 0, 0.5, 0.25], ["Ir", "2d", 0, 0.5, 0.75], ["P", "4e", 0, 0, 0.3528]], "relaxed_in": "r²SCAN", "starting_structure": "a calculated one from the Alexandria database"}, "values": {"plasma_frequency_eV": 3.57, "rms_fermi_velocity_1e5_m_per_s": 5.55, "resistivity_times_mean_free_path_1e-16_ohm_m2": 23.0, "lowest_plasma_frequency_eV": 2.12, "highest_plasma_frequency_eV": 4.11, "resistivity_times_mean_free_path_along_best_axis_1e-16_ohm_m2": 17.9, "resistivity_times_mean_free_path_along_worst_axis_1e-16_ohm_m2": 54.4}, "ground_state": {"method": "r²SCAN", "program": "dft", "energy_above_hull_meV_per_atom": 17, "magnetic_order": "none"}, "notes_on_the_results": {"notes": ["The plasma frequency is 4.11 eV in the ab plane and 2.12 along c, with a root mean square of 3.57. On their own k-mesh, these sums have 0.30 states per eV and atom at the Fermi level.", "The resistivity times λ is 17.9 × 10⁻¹⁶ Ω m² in the ab plane and 54.4 along c, with a harmonic mean of 23.0."]}, "run_times": {"this_property": ["r²SCAN single point with band energies, 3 runs (5 atoms, 512 k-points): from 16 s (bands at 87 k-points) to 23 s (bands at 320 k-points) on 4 vCPUs (AMD EPYC), summing to 62 s.", "BoltzTraP2, band interpolation and Boltzmann transport, 2 runs (5 atoms, 4 bands): 4 s (87 irreducible k-points) and 5 s (210 irreducible k-points) on 4 vCPUs (AMD EPYC).", "Together these used 4.7 vCPU-minutes."]}}